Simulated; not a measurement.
{"formula": "Tm2Ti2O7", "space_group": "Fd-3m", "property": "relaxed structure and formation energy", "method": {"name": "r²SCAN", "program": "our DFT code", "known_error": "On compounds of trivalent lanthanides with 4f in the core in our tests, it missed measured volumes by 1.5% and five formation enthalpies by 0.1 eV per atom on average. Its competing phases and elements may have used any of our builds. Put on one zero, their energies agreed within 0.13 meV per atom in nine of ten, but about one magnetic run in fifty ended in another state."}, "notes": ["A learned potential took the relaxation's first steps, and DFT finished it. No distortion of lower symmetry was looked for, except any that an order of spins or orbitals brings, so the crystal may be unstable against one.", "The hull is built from a list of measured and predicted phases of these elements, in the same method. Most of those were relaxed by a learned potential and then loosely by DFT, which in a few left the potential's cell as it was.", "A label such as O1 counts that element's sites, in the structure's order.", "A real form can lie above another if it is made at high pressure or temperature. DFT can also misrank two forms, as r²SCAN puts rutile above anatase, and hcp Co above bcc.", "Tm is calculated as trivalent, with its 4f electrons held in the core, so their moment and levels are left out. Its PAW file is pslibrary's, regenerated with an added f projector that was set by agreement with VASP.", "Holding 4f in the core leaves false steps in formation energy from one lanthanide to the next. In our tests against measurement, and relative to La₂O₃, the sesquioxides in plain r²SCAN are bound too weakly by 0.4 eV for each Pr, 0.25 for Nd and 0.1 for Sm, and too strongly by up to 0.1 for Tb to Er and 0.2 for Tm. Gd's and Lu's, with 4f in the valence, are 0.15 and 0.2 too weak on that scale. The steps are smaller in alloys. The energy above the hull mostly cancels these steps. A frozen 4f shell overstates the lanthanides' contraction. In our r²SCAN tests against measured cells, insulators' volumes were typically 2% too large with Pr or Nd and 1 to 2% too small with Dy to Tm, against 0.5% too large with Y, La or Lu. Tm's empty 4f level may really lie below the conduction band, and narrow the gap.", "The gap in r²SCAN is usually too narrow, unless a real 4f level lies inside it."], "values": {"formation_energy_eV_per_atom": -3.686, "energy_above_hull_meV_per_atom": 16, "band_gap_eV": 3.2, "gap_is_direct": false, "least_direct_gap_eV": 3.21, "density_g_per_cm3": 7.26, "volume_Å3_per_atom": 11.35, "magnetic_order_without_4f_moments": "none", "dimensions_of_bonding": 3, "is_polar": false, "nearest_neighbours_Å": {"Ti–O": 1.95, "Tm–O": 2.16}, "neighbours": {"Tm": "8 O (2 at 2.16 and 6 at 2.43 Å, the nearest two 180° apart)", "Ti": "6 O at 1.95 Å [TiO₆ octahedron, angles 82 to 98°]", "O1": "4 Tm at 2.16 Å", "O2": "2 Ti at 1.95 Å (130° apart) and 2 Tm at 2.43 Å"}, "shortest_distances_of_other_pairs_Å": {"Tm–Tm": 3.53, "Tm–Ti": 3.53, "Ti–Ti": 3.53}, "lowest_mixture_of_other_formulas": [{"formula": "Tm2Ti4O11", "space_group": "C2/c", "share_of_atoms": 0.515, "formation_energy_eV_per_atom": -3.559, "structure_is_by_analogy": true}, {"formula": "Tm2TiO5", "space_group": "Pnma", "share_of_atoms": 0.485, "formation_energy_eV_per_atom": -3.811, "structure_is_from": "the Materials Project"}], "energy_above_that_mixture_meV_per_atom": -5}, "measured": ["Measurements find no magnetic order (with a nonmagnetic singlet ground state; quoted by Gingras et al., Physical Review B, 2000). The calculation holds the 4f electrons of Tm in the core, and so leaves out their moments.", "Measured: density 7010 kg/m³.", "Measured: density 7010 kg/m³, or 7.01 g/cm³."], "structure": {"origin_choice": 2, "cell": {"a": 9.996}, "sites": [["Tm", "16c", 0, 0, 0], ["Ti", "16d", 0.5, 0.5, 0.5], ["O", "8a", 0.125, 0.125, 0.125], ["O", "48f", 0.4176, 0.125, 0.125]], "relaxed_in": "r²SCAN", "before_relaxation": {"source": "a calculated one from the Materials Project", "space_group": "Fd-3m", "origin_choice": 2, "cell": {"a": 10.085}, "sites": [["Tm", "16c", 0, 0, 0], ["Ti", "16d", 0.5, 0.5, 0.5], ["O", "8a", 0.125, 0.125, 0.125], ["O", "48f", 0.4175, 0.125, 0.125]]}}, "notes_on_the_results": {"notes": ["Through its 8 O, Tm shares edges with 6 Tm and 6 Ti. Through its 6 O, Ti shares edges with 6 Tm, and corners with 6 Ti (Ti–O–Ti 130°).", "The formation energy is relative to hcp Tm (taken without spin, though weak 5d moments would lower that metal by about 25 meV per atom in r²SCAN with 4f frozen), ω-Ti (lower in r²SCAN than its usual form) and O₂ molecules.", "The crystal lies 16 meV per atom above another structure of this formula, one from the Materials Project in space group P2_1. That structure has a formation energy of −3.702 eV per atom and 11.3 Å³ per atom, and is listed with 44 atoms in its primitive cell. On its own mesh of k-points, that structure's gap is 3.5 eV in r²SCAN.", "The relaxed crystal is itself among the listed phases, one from the Materials Project, and the Materials Project or the COD lists a sample in its space group.", "No moments survive from a start with parallel spins.", "The band gap is indirect, from X to Γ. The least direct gap lies at Γ."]}, "run_times": {"relaxation_and_ground_state": ["The learned potential PET-OMat, first guess at the structure, which DFT may not use (22 atoms): 8 s on 4 vCPUs (AMD EPYC).", "Our DFT code, r²SCAN single point, 2 runs (22 atoms): 7 s (6×6×6 k-mesh) and 14 s (4×4×4 k-mesh, spin-polarised) on 4 vCPUs.", "Our DFT code, r²SCAN relaxation (22 atoms, 4×4×4 k-mesh, 5 steps): 16 s on 4 vCPUs (Intel Xeon).", "Our DFT code, r²SCAN single point with band energies, 2 runs (22 atoms, 4×4×4 k-mesh): 7 s (bands at 5 k-points) and 10 s (bands at 20 k-points) on 4 vCPUs (AMD EPYC).", "Together these used 4.1 vCPU-minutes."]}}